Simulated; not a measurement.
{"material": "A free film of polar orthorhombic (Pca2₁) Hf0.5Zr0.5O2 with (111) faces, 5 layers of cations thick, at -3% biaxial strain, bare", "series": ["A free film of polar orthorhombic (Pca2₁) Hf0.5Zr0.5O2 with (111) faces, 5 layers of cations thick, bare. What changes is the strain.", "A free film of a compound in the phase polar orthorhombic (Pca2₁) with (111) faces, 5 layers of cations thick, at -3% biaxial strain, bare. What changes is the compound.", "A free film of Hf0.5Zr0.5O2 with faces that come from the fluorite cube's {111}, 5 layers of cations thick, at -3% biaxial strain, bare. What changes is the phase and its face.", "A free film of polar orthorhombic (Pca2₁) Hf0.5Zr0.5O2 with (111) faces, 5 layers of cations thick, at -3% biaxial strain. What changes is what cancels the polarisation's bound charge."], "method": "Plane-wave PAW DFT in VASP 6.6.1, with static nuclei and a 600 eV cutoff, on a neutral periodic film of Zr10Hf10O40 with 14 Å of vacuum and a dipole correction. It was cut from the crystal's r²SCAN+rVV10 structure (indexed on a cell of 5.248, 5.039 and 5.061 Å at 90.0°, 90.2° and 90.0°), with a face of 6.928 × 7.057 Å at 60.9°. Hf and Zr fill alternate planes, which cross the film. Energies are on a 1×2 k-mesh that is shifted off Γ. Levels are on a 2×2 one with Γ, which can miss a band's edge, and so are HSE06's energies, as differences from r²SCAN+rVV10's. One-shot HSE06 is HSE06's energy and levels on r²SCAN+rVV10's orbitals, without self-consistency. There is no vibrational energy, substrate or electrode. The learned potential PET-MAD, with an electrostatic term of ours, relaxed 522 arrangements of a face on 1 cut between the layers of cations, with the inside held, and then 31 whole films. It also relaxed 5 starts made from the forms that like films take at another thickness or strain, in a smaller cell or in a like compound, or from its own with Hf and Zr exchanged. With steps from PET-MAD, r²SCAN+rVV10 relaxed 4 structures, and this is the lowest. The others ended +0.00, +0.01 and +0.01 eV from it. One that only DFT keeps may have little or no barrier against leaving its phase. No larger cell was searched, and no other phase unless this film or a like one fell into it. Every atom was free, with no symmetry. The other functionals' values are single points on that structure and on its crystal's. By our own marks, a film keeps its phase if at most a twentieth of its middle layers' bonds break, as few are new, and as vectors they lie within 0.35 Å of the crystal's on average. A bond that moves by over 1.2 Å counts as broken.", "known_errors": ["r²SCAN+rVV10's bare surface energies, as means over Wulff shapes, against 17 measured on oxides, nearly all by calorimetry on powders: 28% off on average (our mark is 25%), and 7 are too large in size; the changes between them are 79% off (mark 50%), and 37 of 49 go the right way. This missed our marks. The measurements disagree too: monoclinic ZrO2 has 3.45 J/m² by its heat of solution (Radha et al., 2009), and 1.93 by that of adsorbing water (Drazin and Castro, 2015).", "r²SCAN+rVV10's shifts of the outer atoms, against 18 from diffraction on TiO2, Al2O3, MgO and ZnO: 64% off on average (our mark is 40%), and 12 are too large in size; 16 of 18 have the right sign. This missed our marks.", "The crystals' ionisation energies in HSE06, one-shot or self-consistent, against 9 from photoemission on oxides and GaN: 7% off on average (our mark is 10%), and 3 are too large in size; the changes between them are 71% off (mark 50%), and 24 of 27 go the right way. This missed our marks.", "A search with twice the effort, from another seed, found a lower form, by over 0.02 J/m², in 0 of 40 bare films that keep their phase. The largest gain was 0.00 J/m², or 0% of their mean surface energy.", "The records give the forms so found, but a film with no such start may have missed as much.", "In PBEsol, Quantum ESPRESSO's energies for each area differ from VASP's by 1.1% on average, in 82 of our bare films.", "On average over the 306 of our bare Hf0.5Zr0.5O2 films that had both, one-shot HSE06 differs from self-consistent HSE06 by 0.2% in the energy for each area, +0.05 eV (+0.6%) in the ionisation energy and +0.13 eV (+2.4%) in the gap."], "doubts": ["Some of these results are doubtful; see the notes after them."], "thickness_at_the_crystal's_density_nm": 1.51, "r²SCAN+rVV10_phase": "Of the 53 bonds that its middle has as cut, it has broken 2, and it has made 6 new. As vectors they lie 0.53 Å from the crystal's. The coordination there is 6.9. So it has left its phase, as it was cut. Of the compound's crystals that we calculated, each turned and strained to fit, the nearest to its middle is tetragonal (P4₂/nmc), with the atoms a root-mean-square 0.07 Å off, and the next is polar orthorhombic (Pca2₁), at 0.41 Å.", "energies": {"about": "The film's energy over that of its crystal under the same strain, for the area of its two faces, so it's their mean.", "excess_energy_J_per_m2": {"r²SCAN+rVV10": 1.346, "r²SCAN": 1.092, "PBEsol": 1.065, "LDA": 1.341, "one-shot HSE06": 1.015, "spread_as_percent_of_the_main_value": 25}, "the_compound's_usual_phase": "monoclinic (P2₁/c)", "the_film's_energy_over_that_phase's_crystal_meV_per_cation": {"r²SCAN+rVV10": 479.9, "r²SCAN": 439.9, "PBEsol": 410.4, "LDA": 435.2, "one-shot HSE06": 418.3}, "its_own_crystal's_part_of_that_meV_per_cation": {"r²SCAN+rVV10": 121.1, "r²SCAN": 148.9, "PBEsol": 126.6, "LDA": 77.6, "one-shot HSE06": 147.9}}, "r²SCAN+rVV10_stress": {"about": "The film's stress beyond its crystal's, as the mean of its two faces. It's positive where a face would shrink, and x is along the cell's first axis.", "excess_stress_N_per_m": {"xx": 9.36, "yy": 14.11, "xy": 0.6}, "the_crystal's_own_GPa": {"xx": -12.9, "yy": -14.96, "xy": -1.14}}, "r²SCAN+rVV10_polarisation": {"the_crystal's_bound_charge_by_formal_charges": "0.98 e on each face of the cell (37 μC/cm²), positive on the bottom"}, "levels_eV": {"the_top's_vacuum_over_the_bottom's": {"r²SCAN+rVV10": -0.37, "r²SCAN": -0.37, "PBEsol": -0.35, "LDA": -0.35}, "about_the_edges": "Against the vacuum beside each face. The film's own edges are its last filled and first empty levels, wherever in the film they lie.", "the_film's_own_edges": {"r²SCAN+rVV10": {"top": {"ionisation_energy": 7.07, "electron_affinity": 2.69}, "bottom": {"ionisation_energy": 7.45, "electron_affinity": 3.06}, "gap": 4.39}, "one-shot HSE06": {"top": {"ionisation_energy": 7.82, "electron_affinity": 2.19}, "bottom": {"ionisation_energy": 8.2, "electron_affinity": 2.56}, "gap": 5.64}}}, "r²SCAN+rVV10_structure": {"about": "Coordinations are Hoppe's effective ones, with their weighted bond lengths. An anion's charge is Bader's, with its hydrogens'. A face's anions are those down to 1.2 Å under its outer layer of cations.", "space_group_within_0.05_A": "P1", "its_cut_leaves_two_like_faces": false, "the_crystal": {"coordination": 6.8, "bond_A": 2.116, "bader_charge_e": 2.66, "anions": ["4 O on 3 cations at 2.09 Å, -1.33 e", "4 O on 4 cations at 2.16 Å, -1.34 e"]}, "layers_of_cations_from_the_top": {"coordination": [6.2, 6.9, 6.9, 7.1, 6.5], "bond_A": [2.151, 2.144, 2.147, 2.15, 2.158], "bader_charge_e": [2.67, 2.68, 2.68, 2.68, 2.67]}, "spacings_between_them_A": [3.054, 3.071, 3.061, 2.991], "their_changes_from_the_crystal's_percent": [1.0, 1.6, 1.2, -1.1], "each_face's_anions_and_any_foreign_ones_inside": {"top": ["4 O on 3 cations at 2.19 Å, -1.34 e", "4 O on 4 cations at 2.21 Å, -1.34 e"], "bottom": ["4 O on 3 cations at 2.19 Å, -1.34 e", "4 O on 4 cations at 2.19 Å, -1.34 e"]}, "cell_A": [[6.928, 0.0, 0.0], [3.435, 6.165, 0.0], [0.0, 0.0, 28.0]], "fractional_positions": {"O": "0.4653 0.0384 0.7502; 0.9524 0.0476 0.7500; 0.4362 0.5908 0.7452; 0.9307 0.5842 0.7403; 0.3033 0.3726 0.6941; 0.7773 0.3693 0.6908; 0.2655 0.9236 0.6854; 0.7590 0.9402 0.6840; 0.6253 0.7109 0.6411; 0.1204 0.7045 0.6410; 0.0958 0.2693 0.6352; 0.5919 0.2581 0.6239; 0.9645 0.0461 0.5865; 0.4411 0.0431 0.5835; 0.4197 0.6124 0.5759; 0.9259 0.5985 0.5757; 0.2884 0.3822 0.5313; 0.7808 0.3770 0.5311; 0.7563 0.9450 0.5244; 0.2533 0.9334 0.5168; 0.6240 0.7199 0.4765; 0.1051 0.7176 0.4744; 0.0820 0.2845 0.4667; 0.5870 0.2733 0.4653; 0.4415 0.0535 0.4214; 0.9488 0.0580 0.4213; 0.4197 0.6138 0.4150; 0.9188 0.6029 0.4085; 0.2848 0.3942 0.3652; 0.7677 0.3937 0.3644; 0.7460 0.9505 0.3583; 0.2538 0.9410 0.3569; 0.1023 0.7295 0.3142; 0.6115 0.7297 0.3133; 0.0850 0.2783 0.3084; 0.5865 0.2694 0.3034; 0.9456 0.0657 0.2553; 0.4329 0.0667 0.2550; 0.4126 0.6089 0.2513; 0.9255 0.6003 0.2498", "Hf": "0.6186 0.2160 0.7239; 0.6048 0.7391 0.7157; 0.2756 0.9008 0.6117; 0.2724 0.4070 0.6056; 0.9360 0.5762 0.5023; 0.9335 0.0807 0.4954; 0.5985 0.2486 0.3911; 0.5966 0.7525 0.3872; 0.2587 0.4278 0.2827; 0.2650 0.9151 0.2821", "Zr": "0.1146 0.7331 0.7160; 0.1021 0.2412 0.7133; 0.7680 0.9130 0.6082; 0.7728 0.4032 0.6071; 0.4319 0.5837 0.4991; 0.4367 0.0762 0.4970; 0.0966 0.2533 0.3895; 0.0995 0.7494 0.3888; 0.7644 0.4207 0.2827; 0.7621 0.9189 0.2817"}}, "notes_on_the_results": {"doubts": ["This film has left the phase that it was cut from, so its values are those of what it became, and its energy for each area isn't that phase's surface energy. "]}, "run_times": ["a crystal's r²SCAN+rVV10 relaxation in VASP, with steps from PET-MAD, 5 runs (12 to 24 atoms): 246 to 776 s each on 16 vCPUs (AMD EPYC, Intel Xeon).", "a crystal's r²SCAN+rVV10 relaxation in VASP, with steps from PET-MAD (12 atoms): 611 s on 8 vCPUs (AMD EPYC).", "a search of the faces with the learned potential PET-MAD, 2 runs (60 atoms): 276 to 808 s each on 16 vCPUs (AMD EPYC, Intel Xeon).", "a film's r²SCAN+rVV10 relaxation in VASP, with steps from PET-MAD, 10 runs (60 atoms): 754 to 2,242 s each on 16 vCPUs (AMD EPYC, Intel Xeon).", "relaxations with the learned potential PET-MAD (60 atoms): 99 s on 8 vCPUs (AMD EPYC).", "a film's single points in VASP, in r²SCAN+rVV10, r²SCAN, PBEsol and the LDA, with Bader's charges by critic2 (60 atoms): 1,207 s on 16 vCPUs (AMD EPYC).", "a film's one-shot HSE06 single point in VASP, after one in r²SCAN+rVV10 (60 atoms): 1,630 s on 16 vCPUs (AMD EPYC).", "a crystal's single points in VASP, in r²SCAN+rVV10, r²SCAN, PBEsol and the LDA, with Bader's charges by critic2, 2 runs (12 atoms): 189 to 248 s each on 8 vCPUs (AMD EPYC).", "a crystal's one-shot HSE06 single point in VASP, after one in r²SCAN+rVV10, 4 runs (12 atoms): 174 to 250 s each on 8 vCPUs (AMD EPYC).", "a crystal's single points in VASP, in r²SCAN+rVV10, r²SCAN, PBEsol and the LDA, with Bader's charges by critic2, 2 runs (12 atoms): 169 to 322 s each on 16 vCPUs (AMD EPYC)."]}